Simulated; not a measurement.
{"property": "core-level binding energies and their shifts (XPS)", "surface": "bare Ru(0001)", "series": ["Core levels after adsorption of compounds of Zr on bare Ru(0001), changing the ligands", "Core levels after adsorption of ZrCp(NMe2)3 on the close-packed faces of bare metals, changing the metal", "Core levels after adsorption of ZrCp(NMe2)3 on the metals, nitrides and oxides that meet in selective deposition, changing the surface", "Core levels after adsorption of ZrCp(NMe2)3 on Ru(0001), changing how the surface is ended"], "slab": "The slab was cut from the bulk crystal, with 4 atomic layers. The lowest 2 are held at the bulk's places. Here its cell has 64 Ru, Zr, 11 C, 23 H and 3 N in all, on 1.01 nm², which makes 0.99 of the added species per nm².", "definition": "A binding energy is the energy that takes one electron out of that atom's core shell, with the other electrons relaxed and the nuclei held, as in the main line of an X-ray photoelectron spectrum (XPS). It counts from the Fermi level. For a shift from a gas, the clean face's work function is added. A shift is this line less the other, so that a positive one is a higher binding energy. Its initial-state part is the change in the depth of the shell's Kohn–Sham level without a hole, and its final-state part is the rest, which is negative where the hole is better screened. Satellites, multiplets and vibrations are left out.", "method": "Plane-wave PAW DFT in VASP 6.6.1, in r²SCAN, RPBE and PBEsol, all on that one structure, with a cutoff of 450 eV, real-space projectors, Gaussian smearing of 0.15 eV, a shifted 3×3 mesh, and the Coulomb kernel cut off across the vacuum. The PAW files are Ru, Zr_sv, C, H and N_GW. Each energy is the difference of two self-consistent total energies, with and without the hole (ΔSCF). The hole is spherical and has no spin, and the rest of the core is frozen. The runs have no spin. The electron goes to the Fermi level. Our own classical correction, for a charge and its mirror image with the calculated dipole, takes out the repulsion of the hole's periodic images. Charges are Bader's, from critic2, and count the hole's own. They're only a rough guide to a shift, since a hole makes its atom's basin swell, and the border between two atoms of one element moves easily. So a species' gain of Bader electrons overstates what the hole draws from the slab, most of all where its atom is bonded to the surface. A bond here is a distance within about 0.4 Å of the sum of two covalent radii.", "scale": "The calculation gives only differences, so each functional is made to match one measured line of each element, which no shift depends on: Zr 3d5/2 at 178.8 eV from the Fermi level in zirconium (as given by the X-Ray Data Booklet); N 1s at 405.52 eV in NH3 gas (as given by Jana and Herbert, 2023); C 1s at 290.84 eV in CH4 gas (as given by Wang and Chong, 2025); Ru 3d5/2 at 280 eV from the Fermi level in ruthenium (as given by the X-Ray Data Booklet).", "known_errors": "Our lab check was on faces of metals, clean and with atoms or small molecules. r²SCAN missed 19 measured shifts of the substrate's own top atoms by 0.07 eV on average, or 20% of their mean size (RPBE by 0.06 eV and PBEsol by 0.06 eV), and by 0.1 at most, and had the right sign in 15 of the 15 of 0.2 eV or more. It missed 34 binding energies by 0.20 eV on average, or 0.05% (RPBE by 0.26 eV and PBEsol by 0.27 eV), and by 0.7 at most. In a change of those from one species or surface to another it missed by 0.29 eV, or 23% of the changes' mean size. That met our own marks. It had no case like this one, with such a species on this sort of substrate, so these values' errors may be larger. A transition metal's own line in a compound is less sure: r²SCAN missed 6 measured shifts of Ti, Cr, Fe and Co between gases by 0.45 eV on average, or 18% (HSE06 by 0.30 eV). The scale of Zr is set in a metallic crystal, and carries over to other materials less well. On such scales r²SCAN's binding energies of gases were off from measurements by -0.1 to +0.1 eV for Sn, -1.2 to -0.3 eV for Ti, -1.1 to -0.3 eV for Cr, +0.3 to +0.4 eV for Fe and +0.2 to +0.9 eV for Co (at most 0.3%), and no other element was tested. A distance between such a line and another element's has that error too, and shifts between like compounds should be surer. On the molecules by which we chose the PAW files, r²SCAN's shifts differed on average from those of all-electron PySCF, whose whole core relaxes, by 0.05 eV for Zr (2%; 4 molecules; 0.05 eV in the final-state part alone), 0.04 eV for N (1%; 8 molecules; 0.02 eV in the final-state part alone), 0.05 eV for C (1%; 10 molecules; 0.03 eV in the final-state part alone) and 0.34 eV for Ru (5%; 3 molecules; 0.07 eV in the final-state part alone). In tests on Al, Cu or Ru, a line moved by 0.02 eV on average and 0.07 at most with the holes twice as far apart, at the same coverage (6 holes, in PBEsol); by 0.01 eV on average and 0.02 at most with a finer k-mesh (6 holes, in PBEsol); by 0.04 eV on average and 0.14 at most with a cutoff of 600 eV and exact projectors (6 holes, in r²SCAN). At the top of a tall species the holes' distance moved one by 0.11 eV. No thicker slab of a metal was tested. No shift of a surface species from a free molecule was checked against measurements, and such a one also has the error of the face's vacuum level. The lines are for this coverage, and include the field of the species in the other cells. In three PBEsol tests outside metals, a quarter of the coverage moved a line by 0.14 to 0.37 eV, or 14 to 27% of the species' change to the vacuum level. A line also depends on its structure: bonds 0.02 Å shorter moved one molecule's Hf 4f by 0.22 eV.", "doubts_on_the_structure": ["It counts as whole, but has 4 Zr–C bonds stretched by over 18%, and so has gone part of the way to a reaction."], "not_calculated": "The lines of 1 further sort of atom in or beside the species.", "substrate": {"about": "Its own lines are of a hole in a supercell of 96 atoms of the bulk crystal, at the slab's calculated lattice. The scales' crystals have lattices of their own, so even a pure metal's line can differ a little from the one that sets its scale.", "binding_energy_eV": {"Ru 3d5/2": {"r²SCAN": 279.99, "RPBE": 280.0, "PBEsol": 279.99}}, "clean_face's_work_function_eV": {"r²SCAN": 5.05, "RPBE": 4.87, "PBEsol": 5.17}, "work_function_with_the_species_in_r²SCAN_eV": 3.14}, "lines": [{"line": "Zr 3d5/2", "atom": "Zr1", "which_is": "Zr in ZrCp(NMe2)3, bonded to H, 3 N and C, and to 2 Ru of the surface", "atoms_like_it_with_itself": 1, "bond_lengths_ang": {"H": [2.06], "N": [2.12, 2.13, 2.14], "C": [2.43], "surface Ru": [2.74, 2.86]}, "height_over_the_clean_face's_outermost_heavy_atom_ang": 2.5, "binding_energy_eV": {"r²SCAN": 179.94, "RPBE": 179.83, "PBEsol": 179.73}, "shifts": [{"from": "free ZrCp(NMe2)3's Zr bonded to 3 N and 5 C", "eV": {"r²SCAN": -0.47, "RPBE": -0.56}, "initial-state_part_in_r²SCAN_eV": 1.87, "final-state_part_in_r²SCAN_eV": -2.34}], "in_r²SCAN": {"bader_charge_without_and_with_the_hole_e": [2.11, 1.84], "species'_gain_of_bader_electrons_with_the_hole": 1.06, "correction_for_the_hole's_images_already_included_eV": 0.0}}, {"line": "N 1s", "atom": "N2", "which_is": "N in ZrCp(NMe2)3, bonded to 2 C and Zr, and to Ru of the surface", "atoms_like_it_with_itself": 2, "bond_lengths_ang": {"C": [1.46, 1.47], "Zr": [2.12], "surface Ru": [2.26]}, "height_over_the_clean_face's_outermost_heavy_atom_ang": 2.3, "binding_energy_eV": {"r²SCAN": 398.61, "RPBE": 398.62, "PBEsol": 398.76}, "shifts": [{"from": "free ZrCp(NMe2)3's N bonded to 2 C and Zr (the mean of 3 such atoms, at 402.79 eV in r²SCAN, which lie from 402.59 to 402.92)", "eV": {"r²SCAN": 0.87, "RPBE": 0.75, "PBEsol": 0.94}, "initial-state_part_in_r²SCAN_eV": 3.01, "final-state_part_in_r²SCAN_eV": -2.14}], "in_r²SCAN": {"bader_charge_without_and_with_the_hole_e": [-1.23, -1.2], "species'_gain_of_bader_electrons_with_the_hole": 0.7, "correction_for_the_hole's_images_already_included_eV": -0.01}}, {"line": "C 1s", "atom": "C3", "which_is": "C in ZrCp(NMe2)3, bonded to H and 2 C, and to 2 Ru of the surface", "atoms_like_it_with_itself": 1, "bond_lengths_ang": {"H": [1.08], "C": [1.45, 1.46], "surface Ru": [2.43, 2.52]}, "height_over_the_clean_face's_outermost_heavy_atom_ang": 2.1, "binding_energy_eV": {"r²SCAN": 284.36, "RPBE": 284.37, "PBEsol": 284.49}, "shifts": [{"from": "free ZrCp(NMe2)3's C bonded to H, 2 C and Zr", "eV": {"r²SCAN": -0.41, "RPBE": -0.48, "PBEsol": -0.22}, "initial-state_part_in_r²SCAN_eV": 2.28, "final-state_part_in_r²SCAN_eV": -2.69}], "in_r²SCAN": {"bader_charge_without_and_with_the_hole_e": [-0.2, -1.2], "species'_gain_of_bader_electrons_with_the_hole": 0.89, "correction_for_the_hole's_images_already_included_eV": 0.0}}, {"line": "C 1s", "atom": "C4", "which_is": "C in ZrCp(NMe2)3, bonded to H and 2 C, and to Ru of the surface", "atoms_like_it_with_itself": 3, "bond_lengths_ang": {"H": [1.08], "C": [1.43, 1.49], "surface Ru": [2.19]}, "height_over_the_clean_face's_outermost_heavy_atom_ang": 2.1, "binding_energy_eV": {"r²SCAN": 284.19, "RPBE": 284.21, "PBEsol": 284.32}, "shifts": [{"from": "free ZrCp(NMe2)3's C bonded to H, 2 C and Zr", "eV": {"r²SCAN": -0.61, "RPBE": -0.67, "PBEsol": -0.42}, "initial-state_part_in_r²SCAN_eV": 1.97, "final-state_part_in_r²SCAN_eV": -2.58}], "in_r²SCAN": {"bader_charge_without_and_with_the_hole_e": [-0.14, -1.17], "species'_gain_of_bader_electrons_with_the_hole": 0.89, "range_of_the_like_atoms'_initial-state_shifts_from_this_one_eV": [-0.13, 0.03], "correction_for_the_hole's_images_already_included_eV": 0.0}}, {"line": "C 1s", "atom": "C5", "which_is": "C in ZrCp(NMe2)3, bonded to H, 2 C and Zr, and to Ru of the surface", "atoms_like_it_with_itself": 1, "bond_lengths_ang": {"H": [1.12], "C": [1.49, 1.51], "Zr": [2.43], "surface Ru": [2.22]}, "height_over_the_clean_face's_outermost_heavy_atom_ang": 2.2, "binding_energy_eV": {"r²SCAN": 284.45, "RPBE": 284.49, "PBEsol": 284.61}, "shifts": [{"from": "free ZrCp(NMe2)3's C bonded to H, 2 C and Zr", "eV": {"r²SCAN": -0.31, "RPBE": -0.35, "PBEsol": -0.08}, "initial-state_part_in_r²SCAN_eV": 2.16, "final-state_part_in_r²SCAN_eV": -2.47}], "in_r²SCAN": {"bader_charge_without_and_with_the_hole_e": [-0.3, -1.13], "species'_gain_of_bader_electrons_with_the_hole": 0.91, "correction_for_the_hole's_images_already_included_eV": 0.0}}, {"line": "N 1s", "atom": "N6", "which_is": "N in ZrCp(NMe2)3, bonded to 2 C and Zr", "atoms_like_it_with_itself": 1, "bond_lengths_ang": {"C": [1.44, 1.45], "Zr": [2.13]}, "height_over_the_clean_face's_outermost_heavy_atom_ang": 4.5, "doubt": "With a hole in every cell the work function is under 2 eV, so the species probably draws too many electrons. In one such test, putting the holes twice as far apart cut those by 30%, and the line by 0.11 eV. The hole draws much of an electron from the slab, although it lies over 4 Å above the surface. That state may be weak in a spectrum, whose main line would then lie higher.", "binding_energy_eV": {"r²SCAN": 398.02, "RPBE": 398.01, "PBEsol": 398.16}, "shifts": [{"from": "free ZrCp(NMe2)3's N bonded to 2 C and Zr (the mean of 3 such atoms, at 402.79 eV in r²SCAN, which lie from 402.59 to 402.92)", "eV": {"RPBE": 0.14, "PBEsol": 0.34}, "initial-state_part_in_r²SCAN_eV": 1.85, "final-state_part_in_r²SCAN_eV": -1.57}], "in_r²SCAN": {"bader_charge_without_and_with_the_hole_e": [-1.29, -1.2], "species'_gain_of_bader_electrons_with_the_hole": 0.82, "correction_for_the_hole's_images_already_included_eV": -0.15}}, {"line": "C 1s", "atom": "C7", "which_is": "C in ZrCp(NMe2)3, bonded to 3 H and N", "atoms_like_it_with_itself": 6, "bond_lengths_ang": {"H": [1.09, 1.1, 1.1], "N": [1.46]}, "height_over_the_clean_face's_outermost_heavy_atom_ang": 3.0, "binding_energy_eV": {"r²SCAN": 285.71, "RPBE": 285.64, "PBEsol": 285.58}, "shifts": [{"from": "free ZrCp(NMe2)3's C bonded to 3 H and N", "eV": {"r²SCAN": -0.05, "RPBE": -0.22, "PBEsol": -0.05}, "initial-state_part_in_r²SCAN_eV": 2.1, "final-state_part_in_r²SCAN_eV": -2.15}], "in_r²SCAN": {"bader_charge_without_and_with_the_hole_e": [0.31, -0.81], "species'_gain_of_bader_electrons_with_the_hole": 0.65, "range_of_the_like_atoms'_initial-state_shifts_from_this_one_eV": [-0.27, 0.29], "correction_for_the_hole's_images_already_included_eV": -0.02}}, {"line": "Ru 3d5/2", "atom": "Ru8", "which_is": "surface Ru bonded to 9 Ru, and to 2 C of the species", "atoms_like_it_with_itself": 2, "bond_lengths_ang": {"Ru": "2.61 to 2.77", "species C": [2.19, 2.21]}, "height_over_the_clean_face's_outermost_heavy_atom_ang": 0.1, "binding_energy_eV": {"r²SCAN": 279.7, "RPBE": 279.73, "PBEsol": 279.73}, "shifts": [{"from": "the substrate's own line", "eV": {"r²SCAN": -0.3, "RPBE": -0.27, "PBEsol": -0.27}, "initial-state_part_in_r²SCAN_eV": -0.35, "final-state_part_in_r²SCAN_eV": 0.05}], "in_r²SCAN": {"bader_charge_without_and_with_the_hole_e": [0.09, -0.22], "correction_for_the_hole's_images_already_included_eV": 0.0}}, {"line": "Ru 3d5/2", "atom": "Ru9", "which_is": "surface Ru bonded to 9 Ru, and to C and Zr of the species", "atoms_like_it_with_itself": 1, "bond_lengths_ang": {"Ru": "2.67 to 2.79", "species C": [2.22], "species Zr": [2.74]}, "height_over_the_clean_face's_outermost_heavy_atom_ang": 0.2, "binding_energy_eV": {"r²SCAN": 279.68, "RPBE": 279.7, "PBEsol": 279.71}, "shifts": [{"from": "the substrate's own line", "eV": {"r²SCAN": -0.32, "RPBE": -0.29, "PBEsol": -0.29}, "initial-state_part_in_r²SCAN_eV": -0.36, "final-state_part_in_r²SCAN_eV": 0.04}], "in_r²SCAN": {"bader_charge_without_and_with_the_hole_e": [-0.1, -0.35], "correction_for_the_hole's_images_already_included_eV": 0.0}}, {"line": "Ru 3d5/2", "atom": "Ru10", "which_is": "surface Ru bonded to 9 Ru, and to N and Zr of the species", "atoms_like_it_with_itself": 1, "bond_lengths_ang": {"Ru": "2.63 to 2.86", "species N": [2.23], "species Zr": [2.86]}, "height_over_the_clean_face's_outermost_heavy_atom_ang": 0.1, "binding_energy_eV": {"r²SCAN": 279.79, "RPBE": 279.8, "PBEsol": 279.82}, "shifts": [{"from": "the substrate's own line", "eV": {"r²SCAN": -0.2, "RPBE": -0.19, "PBEsol": -0.17}, "initial-state_part_in_r²SCAN_eV": -0.21, "final-state_part_in_r²SCAN_eV": 0.01}], "in_r²SCAN": {"bader_charge_without_and_with_the_hole_e": [-0.01], "correction_for_the_hole's_images_already_included_eV": 0.0}}, {"line": "Ru 3d5/2", "atom": "Ru11", "which_is": "surface Ru bonded to 9 Ru, and to C of the species", "atoms_like_it_with_itself": 1, "bond_lengths_ang": {"Ru": "2.57 to 2.74", "species C": [2.52]}, "height_over_the_clean_face's_outermost_heavy_atom_ang": 0.0, "binding_energy_eV": {"r²SCAN": 279.57, "RPBE": 279.59, "PBEsol": 279.61}, "shifts": [{"from": "the substrate's own line", "eV": {"r²SCAN": -0.43, "RPBE": -0.41, "PBEsol": -0.38}, "initial-state_part_in_r²SCAN_eV": -0.35, "final-state_part_in_r²SCAN_eV": -0.08}], "in_r²SCAN": {"bader_charge_without_and_with_the_hole_e": [0.01, -0.27], "correction_for_the_hole's_images_already_included_eV": 0.0}}], "agreement_of_the_functionals": {"shifts_whose_sign_they_agree_on": 9, "shifts_whose_sign_they_disagree_on": 0, "other_shifts_within_0.1_eV_of_zero_in_one_or_more": 2, "their_mean_span": "0.16 eV, or 42% of the shifts' mean size"}, "clean_face's_top_atoms'_binding_energies_in_r²SCAN_eV": ["Ru bonded to 9 Ru, 0.0 Å deep: 279.65", "Ru bonded to 12 Ru, 2.0 Å deep: 280.16"], "structure": {"about": "In Å, with z along the outward normal. The atoms with lines are numbered, and the rest of the species and the slab's nearest atoms follow.", "cell_ang": [[10.788, 0.0, 0.0], [-5.394, 9.343, 0.0], [0.0, 0.0, 23.0]], "atoms": ["Zr1 0.00 0.00 0.00", "N2 1.96 0.82 -0.10", "C3 0.46 -4.78 -0.39", "C4 -1.21 -3.13 -0.31", "C5 0.11 -2.42 -0.28", "N6 -0.23 -0.32 2.09", "C7 2.36 2.06 0.54", "Ru8 -1.35 -3.80 -2.39", "Ru9 0.08 -1.49 -2.30", "Ru10 -1.36 0.90 -2.34", "Ru11 0.05 -6.16 -2.46", "C 1.15 -3.50 -0.33", "C -0.98 -4.54 -0.34", "H 2.08 -3.40 0.21", "H 0.25 -1.91 0.72", "H -2.11 -2.70 0.11", "H -1.68 -5.26 0.04", "H 0.89 -5.69 0.00", "C 2.87 -0.23 0.37", "H 2.31 1.98 1.63", "H 3.41 2.27 0.27", "H 1.74 2.90 0.20", "H 2.83 -0.32 1.46", "H 3.90 -0.03 0.06", "H 2.61 -1.21 -0.06", "C -0.16 0.92 2.83", "C -0.54 -1.41 2.99", "H -1.10 1.16 3.34", "H 0.63 0.90 3.60", "H 0.07 1.77 2.17", "H 0.22 -1.53 3.77", "H -1.50 -1.24 3.51", "H -0.62 -2.36 2.46", "C -1.72 2.58 0.27", "N -1.76 1.20 -0.17", "C -2.96 0.56 0.35", "H -1.98 2.67 1.33", "H -2.45 3.22 -0.29", "H -0.74 3.03 0.09", "H -3.05 0.72 1.43", "H -3.89 0.97 -0.12", "H -2.96 -0.51 0.14", "Ru 1.43 -3.83 -2.41", "Ru -2.62 3.21 -2.51", "Ru 1.50 0.88 -2.32", "Ru -4.01 0.84 -2.48", "Ru 2.80 -1.50 -2.48", "Ru 0.06 -7.72 -4.50", "Ru -1.28 -5.39 -4.53", "Ru 1.40 -5.39 -4.53", "Ru -2.63 -3.03 -4.52", "Ru -2.63 1.62 -4.53", "Ru -2.68 -1.50 -2.48", "Ru 0.06 -3.04 -4.53", "Ru 1.39 -0.70 -4.49", "Ru -1.26 -8.48 -2.49", "Ru -1.27 -0.70 -4.49", "Ru 0.07 1.61 -4.49", "Ru -4.03 -3.83 -2.48", "Ru -2.65 -6.14 -2.49", "Ru 0.08 3.22 -2.48", "Ru -5.33 -1.50 -2.48", "Ru -6.65 -3.82 -2.48"]}, "run_times": ["the ground state of a slab in VASP, in PBEsol and then RPBE and then r²SCAN (102 atoms): 2,112 s on 16 vCPUs (Intel Xeon).", "a core hole of a slab in VASP, in PBEsol and then RPBE and then r²SCAN, 11 runs (102 atoms): 1,433 to 2,464 s each on 16 vCPUs (AMD EPYC, Intel Xeon)."]}